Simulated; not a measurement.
{"formula": "TlAgSe2", "space_group": "P6_3/mcm", "property": "relaxed structure and ground state", "method": {"name": "revPBE", "program": "dft", "in_general": "The crystal is relaxed with density functional theory in a plane-wave PAW code, using revPBE, a GGA functional, with spin. DFT starts from a learned potential's guess (PET-MAD or PET-OMat) where that lies near the starting structure, and from the starting structure too where the guess goes far. A few collinear magnetic orders are tried wherever a moment survives, and the relaxation keeps the starting symmetry unless such an order lowers it. All this is at 0 K, for perfectly ordered crystals, without zero-point energy, spin–orbit coupling, a Hubbard U or long-range dispersion forces."}, "caution": "Some of these results are doubtful; see the notes after them.", "structure": {"cell": {"a": 10.729, "c": 7.392}, "sites": [["Tl", "2a", 0, 0, 0.25], ["Tl", "4c", "1/3", "2/3", 0.25], ["Ag", "6g", 0.2911, 0, 0.25], ["Se", "12i", 0.2013, 0.4026, 0]], "relaxed_in": "revPBE", "starting_structure": "a measured one from the Crystallography Open Database", "before_relaxation": {"space_group": "P-31m", "cell": {"a": 9.7, "c": 8.25}, "sites": [["Tl", "2e", 0, 0, 0.242], ["Tl", "4h", "1/3", "2/3", 0.242], ["Ag", "6k", 0.35, 0, 0.242], ["Se", "6i", 0.142, 0.858, 0], ["Se", "6j", 0.142, 0.858, 0.5]]}}, "values": {"volume_Å3_per_atom": 30.7, "density_g_per_cm3": 6.36, "formation_energy_eV_per_atom": 0.085, "band_gap_eV": 0.0, "magnetic_order": "none"}, "measured": ["The calculation began from the structure of COD 1509541 (Kristallografiya 10 199 1965)."], "notes_on_the_results": {"notes": ["Relaxed TlAgSe₂: space group P6_3/mcm, 24 atoms in the primitive cell, 30.70 Å³ per atom, 6.36 g/cm³", "The crystal began in space group P-31m with 24 atoms in the primitive cell, and ended within 0.03 Å of this higher symmetry.", "Neighbours: Tl1 has 3 Ag at 3.12 Å and 2 Tl at 3.70 Å. Tl2 has 6 Se at 3.07 Å [TlSe₆ trigonal prism]. Ag has 4 Se at 2.63 Å and 1 Tl at 3.12 Å [AgSe₄ square]. Se has 2 Ag at 2.63 Å (134° apart) and 2 Tl at 3.07 Å.", "DFT ends in this structure both from the starting structure and from a learned potential's guess.", "Formation energy: 0.085 eV per atom, from hcp Tl (space group P6_3/mmc), fcc Ag (space group Fm-3m) and trigonal Se (space group P3_121).", "Magnetism: no moments. No lower state came from starting with parallel or opposed spins.", "Band gap (revPBE): none, so it is a metal. The density of states at the Fermi level, averaged over about 0.1 eV, is 0.80 per eV per atom."], "on_the_method": {"caveats": ["This structure dates from 1965 and is probably wrong: it has flat rings of six Se, and most of its Tl has no bond to Se."]}}, "run_times": {"this_calculation": ["The learned potential PET-MAD, first guess at the structure, which DFT may not use (24 atoms): 13 s on 4 vCPUs (AMD EPYC).", "revPBE single point, 4 runs (24 atoms): from 28 s (80 k-points, light settings) to 62 s (24 k-points, spin-polarised) on 4 vCPUs (Intel Xeon), summing to 2.6 min.", "revPBE single point, 9 runs (spin-polarised, light settings): from 9 s (24 atoms, 80 k-points) to 38 s (48 atoms, 24 k-points) on 16 vCPUs (AMD EPYC), summing to 3.2 min.", "revPBE relaxation, 4 runs (24 atoms): from 11 s (24 k-points, 5 steps) to 29 s (80 k-points, 9 steps) on 16 vCPUs (AMD EPYC), summing to 88 s.", "revPBE single point with band energies (24 atoms, 96 k-points, bands at 47 k-points): 22 s on 16 vCPUs (AMD EPYC).", "Together these used 92 vCPU-minutes."]}}